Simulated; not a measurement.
{"material": "amorphous SiO₂/largely crystalline HfO₂ with an oxide layer of 75% Be and 25% Ti", "family": "dipole layers between amorphous silica and largely crystalline hafnia", "design": {"dopant": "Ti", "codopant": "Be", "share": 75}, "added_cations_1e14_per_cm2": {"Be": 5.44, "Ti": 1.81}, "method": "Learned potentials made this structure. NEP89 quenched the two films, and PET-MAD relaxed them, and then, with every mass set to 25 u, melted the middle of the stack at 5000 K, held it at 3200 K for 4.5 ps, cooled it to 1400 K in 9 ps and then to 100 K, and relaxed it. r²SCAN at 500 eV (PAW, Γ point, dipole correction) then relaxed it for up to 12 steps, towards 0.12 eV/Å. Atoms tagged 0 stayed where the potentials put them, and those tagged 2 moved as one body. The undoped stacks' and crystalline oxides' values were calculated beforehand in the DFT code, with the same PAW files. A threshold shift is the vacuum step of a blank, which is the same stack with a layer of HfO₂, less this stack's.", "check_against_measurements": "This method missed its check: for six elements, differences between mean shifts were 0.32 V off, where 0.25 was allowed and predicting no change gives 0.44. That supports a large change's direction, and not its size. The other quantities are unchecked. No measured shift was compared for Be. Measured with Ti alone, in other stacks: about +0.25 V for 1 nm of its oxide (Maeng et al., Applied Physics Letters 96, 082905, 2010).", "limits": "There is no silicon channel, gate metal or fixed charge, and the layer was put at the interface by hand. The potentials have no explicit long-range electrostatics. PET-MAD's energies favour large dipoles more than r²SCAN's do, so it probably exaggerates differences between layers. The slab's free faces can set its gap. The melt's height is fixed by an assumed volume for each oxide, which the added thickness mostly repeats.", "note": "This is one small glass. Its step scatters from glass to glass by 0.6 to 1.2 V, depending on the layer, so only the mean of many is a prediction. A state's shares are as the DFT code divides it among the atoms, and another division would give other shares.", "zero_of_the_shifts": "The blank only adds HfO₂ to HfO₂, which should shift nothing, yet its vacuum step lies 0.26 ± 0.05 V from that of the stack with no layer, for an unknown cause. So the zero of these shifts is unsure by about that much, and those from the blank were mostly more negative than the measured ones.", "threshold_shift_of_all_cells_V": {"mean": 0.125, "standard_error": 0.074, "cells": 128, "mean_from_the_stack_with_no_layer": 0.389}, "r2SCAN": {"vacuum_step_hafnia_less_silica_eV": -1.962, "slab_gap_eV": 3.507, "highest_filled_state_shares": {"O": 0.93, "Si": 0.02, "Hf": 0.02, "Ti": 0.0, "Be": 0.03}, "lowest_empty_state_shares": {"O": 0.23, "Si": 0.0, "Hf": 0.11, "Ti": 0.65, "Be": 0.0}, "threshold_shift_V": 0.377, "largest_force_left_eV_per_angstrom": 0.297, "dopants": {"Be": {"effective_coordination_number": 2.94, "oxygen_bond_angstrom": 1.553, "share_of_its_oxygens_on_Si": 0.56, "share_of_its_oxygens_on_Hf": 0.5}, "Ti": {"effective_coordination_number": 4.19, "oxygen_bond_angstrom": 1.854, "share_of_its_oxygens_on_Si": 0.33, "share_of_its_oxygens_on_Hf": 0.56}}, "Si_O_Si_bridges": 40, "oxygens_on_one_Si": 16, "O_O_bonds": 0}, "structure_from_the_learned_potentials": {"cell_angstrom": [10.5, 10.5, 28.0], "elements": "O O Si O O O O Si O O O Si O O O Si O Si Si O O O O O O O Si O Si Si O O O Si O O Si O Si O Si O O O O Si O O Si O Si O O O O Si O O Si O O Si Si O O Si Si O Si Si O O O Hf O Hf O Hf Hf Hf Hf Hf O O O O O Hf O O O O O O O Hf O Hf O Hf O Hf O O Hf O Hf O Hf O O O Hf O O O O Hf O O O O O Hf O Hf Hf O O O Hf O Hf O O O O Hf O Hf O O O O Ti O O Be Be Be O O O O Be Be O O O Be Ti O", "tags": "011101100111100111110100110110010101000001100110000011000111101100001101111222121222221211121211222122211122121111222122121211211211111122222121111111111111111111", "positions_angstrom": [[8.967, 6.445, 8.312], [1.204, 8.71, 14.983], [0.73, 2.219, 11.171], [5.1, 6.839, 9.798], [9.405, 0.626, 8.198], [7.676, 7.351, 10.341], [9.266, 5.011, 10.442], [9.169, 3.607, 6.443], [5.308, 5.463, 5.484], [3.558, 9.678, 15.646], [5.997, 9.235, 10.658], [7.065, 10.273, 11.331], [3.26, 7.877, 11.79], [7.286, 8.563, 8.075], [1.901, 3.538, 7.725], [2.743, 6.528, 12.655], [9.99, 10.21, 13.965], [2.02, 4.324, 9.114], [9.661, 10.482, 9.644], [2.687, 9.495, 9.787], [4.008, 9.13, 7.564], [3.582, 4.769, 9.295], [6.119, 5.39, 7.917], [0.86, 5.498, 8.985], [3.8, 0.224, 11.639], [7.6, 9.594, 12.673], [3.455, 10.267, 8.56], [7.328, 3.625, 11.57], [2.865, 9.394, 11.405], [6.698, 5.622, 6.365], [3.082, 10.198, 5.402], [0.398, 0.767, 10.418], [2.336, 0.606, 7.736], [1.094, 9.985, 13.915], [7.866, 4.524, 6.018], [1.641, 2.286, 12.53], [9.377, 0.523, 6.571], [7.292, 7.122, 6.009], [1.704, 3.716, 6.122], [3.676, 7.601, 5.269], [1.979, 0.696, 6.141], [1.625, 9.7, 12.443], [9.247, 4.852, 13.054], [3.804, 6.419, 7.449], [4.608, 0.813, 9.083], [1.821, 2.499, 14.146], [6.173, 1.146, 11.452], [8.884, 2.026, 6.118], [8.414, 7.812, 8.986], [9.402, 3.874, 8.028], [4.685, 5.792, 8.64], [0.396, 0.261, 5.993], [1.537, 3.222, 10.199], [3.167, 6.818, 14.207], [2.661, 4.949, 5.559], [9.754, 5.168, 8.933], [0.123, 4.007, 5.76], [9.779, 2.742, 11.606], [5.109, 10.132, 15.621], [3.247, 2.9, 14.707], [8.326, 0.262, 10.491], [7.172, 8.71, 6.442], [8.826, 4.049, 11.642], [4.534, 2.82, 11.067], [8.358, 9.813, 6.072], [4.127, 9.036, 5.948], [3.829, 6.07, 5.866], [2.122, 2.226, 5.565], [6.13, 7.594, 10.772], [4.664, 1.254, 10.717], [5.762, 9.239, 5.776], [9.655, 8.846, 9.388], [0.337, 5.051, 18.985], [7.648, 2.777, 17.531], [4.916, 7.508, 16.479], [3.773, 9.306, 21.196], [0.272, 5.424, 22.676], [2.02, 1.469, 22.3], [2.976, 7.768, 15.919], [7.269, 4.062, 21.206], [5.57, 8.089, 18.338], [2.022, 6.721, 22.304], [9.012, 5.472, 20.725], [7.274, 7.87, 22.731], [9.009, 0.221, 20.713], [0.271, 7.867, 22.727], [3.31, 1.231, 18.463], [0.271, 4.059, 21.202], [4.182, 6.635, 18.753], [2.108, 5.721, 16.584], [6.749, 6.362, 14.904], [5.524, 8.191, 20.916], [5.377, 3.483, 13.252], [2.02, 5.471, 20.721], [7.274, 9.121, 19.088], [9.936, 7.904, 15.771], [7.269, 2.617, 22.729], [7.271, 9.308, 21.197], [9.018, 2.945, 20.913], [8.936, 5.652, 18.553], [9.02, 8.191, 20.912], [0.27, 9.307, 21.198], [7.266, 0.175, 22.671], [9.514, 7.171, 17.494], [5.173, 3.112, 15.203], [9.032, 4.352, 17.007], [9.017, 1.471, 22.299], [5.519, 2.945, 20.915], [2.088, 10.116, 18.479], [5.522, 5.474, 20.723], [5.381, 1.146, 15.21], [5.667, 10.007, 17.188], [9.12, 3.986, 14.996], [9.209, 9.686, 16.558], [3.773, 0.172, 22.67], [2.023, 2.942, 20.91], [0.271, 2.615, 22.722], [8.822, 10.341, 18.563], [5.518, 0.222, 20.711], [3.772, 7.866, 22.727], [5.106, 4.895, 16.414], [2.021, 8.192, 20.912], [9.31, 1.548, 17.469], [5.523, 6.721, 22.309], [7.291, 1.239, 18.816], [5.354, 4.888, 18.44], [5.519, 1.468, 22.3], [1.11, 0.474, 17.007], [3.532, 4.285, 19.058], [0.263, 0.174, 22.669], [5.186, 0.869, 18.663], [0.173, 9.661, 19.144], [2.227, 5.898, 18.594], [7.346, 4.144, 19.035], [1.124, 6.4, 12.58], [7.266, 3.283, 15.529], [7.268, 5.425, 22.687], [9.02, 6.722, 22.308], [3.768, 2.614, 22.729], [3.771, 4.058, 21.203], [2.018, 0.219, 20.717], [2.058, 8.062, 17.756], [3.771, 5.424, 22.678], [4.05, 9.387, 19.11], [6.797, 7.77, 13.852], [5.94, 9.123, 14.662], [8.703, 7.998, 14.188], [8.821, 9.4, 13.507], [6.122, 2.856, 11.994], [10.485, 5.858, 13.354], [9.512, 2.112, 14.931], [3.434, 5.179, 12.156], [5.57, 2.716, 17.631], [10.432, 5.959, 14.988], [1.233, 5.118, 15.487], [5.62, 6.24, 15.899], [0.9, 3.731, 14.785], [6.035, 7.154, 12.312], [1.483, 0.927, 14.608], [4.234, 3.929, 12.219], [10.185, 0.757, 15.98], [6.813, 6.471, 18.264]]}, "structure_after_r2SCAN": {"cell_angstrom": [10.5, 10.5, 28.0], "elements": "O O Si O O O O Si O O O Si O O O Si O Si Si O O O O O O O Si O Si Si O O O Si O O Si O Si O Si O O O O Si O O Si O Si O O O O Si O O Si O O Si Si O O Si Si O Si Si O O O Hf O Hf O Hf Hf Hf Hf Hf O O O O O Hf O O O O O O O Hf O Hf O Hf O Hf O O Hf O Hf O Hf O O O Hf O O O O Hf O O O O O Hf O Hf Hf O O O Hf O Hf O O O O Hf O Hf O O O O Ti O O Be Be Be O O O O Be Be O O O Be Ti O", "tags": "011101100111100111110100110110010101000001100110000011000111101100001101111222121222221211121211222122211122121111222122121211211211111122222121111111111111111111", "positions_angstrom": [[8.967, 6.445, 8.312], [1.035, 8.505, 14.711], [0.623, 2.203, 11.103], [5.086, 6.81, 9.82], [9.405, 0.626, 8.198], [7.674, 7.35, 10.344], [9.195, 4.982, 10.416], [9.169, 3.607, 6.443], [5.308, 5.463, 5.484], [3.437, 9.341, 15.228], [5.928, 9.174, 10.677], [7.002, 10.201, 11.363], [3.034, 7.764, 11.755], [7.286, 8.563, 8.075], [1.901, 3.538, 7.725], [2.466, 6.375, 12.522], [9.827, 10.122, 13.878], [2.01, 4.317, 9.115], [9.591, 10.459, 9.638], [2.652, 9.454, 9.736], [4.008, 9.13, 7.564], [3.583, 4.746, 9.268], [6.119, 5.39, 7.917], [0.86, 5.498, 8.985], [3.728, 0.102, 11.63], [7.519, 9.48, 12.683], [3.455, 10.267, 8.56], [7.187, 3.569, 11.495], [2.738, 9.308, 11.352], [6.698, 5.622, 6.365], [3.082, 10.198, 5.402], [0.321, 0.748, 10.386], [2.336, 0.606, 7.736], [0.93, 9.849, 13.788], [7.866, 4.524, 6.018], [1.515, 2.201, 12.463], [9.377, 0.523, 6.571], [7.292, 7.122, 6.009], [1.704, 3.716, 6.122], [3.676, 7.601, 5.269], [1.979, 0.696, 6.141], [1.454, 9.67, 12.297], [9.008, 4.776, 13.015], [3.804, 6.419, 7.449], [4.608, 0.813, 9.083], [1.6, 2.34, 14.077], [6.089, 1.07, 11.509], [8.884, 2.026, 6.118], [8.414, 7.812, 8.986], [9.402, 3.874, 8.028], [4.685, 5.792, 8.64], [0.396, 0.261, 5.993], [1.46, 3.207, 10.164], [2.928, 6.504, 14.088], [2.661, 4.949, 5.559], [9.754, 5.168, 8.933], [0.123, 4.007, 5.76], [9.662, 2.709, 11.541], [4.945, 9.868, 15.461], [3.005, 2.766, 14.666], [8.231, 0.194, 10.47], [7.172, 8.71, 6.442], [8.689, 4.002, 11.569], [4.419, 2.719, 11.023], [8.358, 9.813, 6.072], [4.127, 9.036, 5.948], [3.829, 6.07, 5.866], [2.122, 2.226, 5.565], [6.129, 7.547, 10.793], [4.603, 1.151, 10.731], [5.762, 9.239, 5.776], [9.651, 8.834, 9.384], [-0.083, 4.581, 18.876], [7.309, 2.464, 17.369], [4.655, 7.216, 16.361], [3.337, 8.901, 21.052], [-0.164, 5.02, 22.532], [1.584, 1.064, 22.155], [2.734, 7.536, 15.696], [6.833, 3.657, 21.062], [5.128, 7.764, 18.233], [1.586, 6.316, 22.16], [8.576, 5.067, 20.58], [6.838, 7.464, 22.587], [8.573, -0.184, 20.569], [-0.165, 7.462, 22.583], [2.917, 0.927, 18.418], [-0.165, 3.654, 21.057], [3.684, 6.267, 18.57], [1.85, 5.414, 16.478], [6.696, 6.099, 14.95], [5.088, 7.786, 20.771], [5.166, 3.433, 13.179], [1.584, 5.066, 20.577], [6.842, 8.786, 18.946], [9.952, 7.685, 15.955], [6.833, 2.212, 22.585], [6.835, 8.903, 21.052], [8.582, 2.54, 20.768], [8.541, 5.325, 18.456], [8.584, 7.786, 20.768], [-0.166, 8.902, 21.054], [6.83, -0.23, 22.526], [9.135, 6.906, 17.536], [4.929, 2.875, 15.072], [8.673, 4.07, 16.913], [8.581, 1.066, 22.154], [5.084, 2.54, 20.771], [1.652, 9.863, 18.342], [5.087, 5.068, 20.578], [5.186, 0.891, 15.055], [5.213, 9.749, 17.109], [8.834, 3.838, 14.903], [8.931, 9.41, 16.419], [3.337, -0.233, 22.525], [1.587, 2.537, 20.766], [-0.164, 2.21, 22.578], [8.405, 10.007, 18.398], [5.082, -0.183, 20.567], [3.336, 7.461, 22.582], [4.88, 4.636, 16.283], [1.586, 7.787, 20.768], [8.923, 1.231, 17.366], [5.087, 6.316, 22.165], [6.896, 0.923, 18.674], [4.991, 4.544, 18.294], [5.083, 1.062, 22.155], [0.77, 0.318, 16.879], [3.161, 3.818, 18.904], [-0.173, -0.231, 22.525], [4.807, 0.61, 18.545], [-0.244, 9.338, 18.998], [1.868, 5.288, 18.459], [6.945, 3.791, 18.904], [0.848, 6.287, 12.52], [7.0, 3.018, 15.396], [6.832, 5.02, 22.542], [8.584, 6.317, 22.164], [3.332, 2.209, 22.584], [3.335, 3.653, 21.059], [1.582, -0.186, 20.572], [1.357, 7.974, 17.201], [3.335, 5.019, 22.534], [3.526, 8.969, 18.94], [6.836, 7.524, 13.891], [6.019, 8.869, 14.768], [8.716, 7.787, 14.148], [8.738, 9.181, 13.482], [5.963, 2.832, 11.931], [10.194, 5.834, 13.348], [9.221, 1.948, 14.854], [3.15, 5.04, 11.97], [5.204, 2.414, 17.479], [10.203, 5.786, 14.993], [0.969, 4.89, 15.363], [5.46, 5.985, 15.827], [0.617, 3.528, 14.688], [6.026, 7.043, 12.317], [1.33, 0.772, 14.517], [4.024, 3.841, 12.112], [9.856, 0.548, 15.819], [6.38, 6.14, 18.208]]}, "run_times": ["melt and quench of 2 cells with the learned potential PET-MAD, 64 runs (162 atoms): 3,351 to 7,059 s each on 4 vCPUs (AMD EPYC).", "r²SCAN relaxation, 128 runs (162 atoms): 124 to 1,234 s each on 16 vCPUs (AMD EPYC, Intel Xeon).", "HSE06 single point, 4 runs (162 atoms): 381 to 1,154 s each on 16 vCPUs (AMD EPYC, Intel Xeon)."]}